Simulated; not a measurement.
{"series": "on amorphous SiO₂ with 4.1 OH per nm²: first PdL₂ binds at O–H and loses L as HL; and in this step the grafted group loses L as HL to another O–H", "what_changes": "the ligand L", "about": "These values are gathered from the members' own records, and the series may have further members that aren't given here. A pair of members is compared in the methods that have both. The methods disagree on it if two put it in opposite orders, each by more than any stated margin, and it's otherwise too close to tell if one is within that margin. Signs are counted likewise. A percentage is null where the mean size is within the margin. Agreement between methods doesn't show that they're right.", "quantities": [{"quantity": "the barrier from the lowest earlier minimum on the surface to the saddle, in eV", "methods_and_checks": ["Plane-wave PAW DFT on slabs in VASP 6.6.1, with no zero-point terms. A learned potential proposed the structures, r²SCAN+rVV10 converged them, and any other method is a single point on those. This sort of step missed our check against measurements. Against 4 measured apparent activation energies, of silanes with silica's OH and of water with Al–CH₃, with zero-point terms added, r²SCAN+rVV10 was off by 0.27 eV on average (31% of their mean size), and too low in 2. On the same structures the error was 0.26 eV (30%) in HSE06-D3(BJ), 0.28 eV (33%) in rev-vdW-DF2, 0.48 eV (56%) in RPBE. Of 5 differences over 0.3 eV between those cases, r²SCAN+rVV10 had the right sign in 3, and was off by 0.45 eV (55%) on average. One reference was measured in supercritical CO₂, and one is our slope through two measured rates. No barrier of a metal precursor, or on a nitride, was checked. As a rough test of energies, one molecule's ligand exchanges in r²SCAN+rVV10 released this share of a whole cycle's measured heat, which includes the film's condensation: 72% for Al₂O₃. These checks, and any counts of repeated searches, are from calculations in our DFT code, another code. On our DFT code's structures for 81 cases, VASP's barriers and energies differed from that code's by a mean 0.016 eV in r²SCAN+rVV10 (1.4% of their mean size), by 0.009 eV or less in HSE06-D3(BJ) and RPBE (under 1%), and by 0.031 eV in rev-vdW-DF2 (3%). In the 38 quickest of 64 cases that were repeated whole, r²SCAN+rVV10's values differed by a median 0.013 eV (1%). But three of those searches ended with another path or site, and had values up to fourfold, or 1.5 eV, apart. RPBE has no dispersion term, so can put a state that dispersion binds, as it does a large adsorbed molecule, far too high. The methods' agreement is therefore also counted without it. A value “on a cluster” is a hybrid's on the slab, corrected to the named method on a cluster that is cut from it, and so isn't independent of that hybrid's."], "members": [{"member": "acac", "note": "Its own record lists a doubt. Its step draws two distant sites together, and its energies may be far lower at a closer pair. Its first exchange was kept to paired silanols, and so may be at another site than that exchange's own record has. Its largest rise ends at a product far above its lowest. It lies at whichever site of one amorphous patch its own search chose, so a difference from another member can be that of their sites.", "r²SCAN+rVV10": 1.04, "HSE06-D3(BJ)": 1.05, "rev-vdW-DF2": 0.98, "RPBE": 1.19, "ωB97M-V on a cluster": 1.06}, {"member": "hfac", "note": "Its own record lists a doubt. Its step draws two distant sites together, and its energies may be far lower at a closer pair. Its first exchange was kept to paired silanols, and so may be at another site than that exchange's own record has. Its largest rise ends at a product far above its lowest. It lies at whichever site of one amorphous patch its own search chose, so a difference from another member can be that of their sites.", "r²SCAN+rVV10": 1.39, "HSE06-D3(BJ)": 1.45, "rev-vdW-DF2": 1.34, "RPBE": 1.7, "ωB97M-V on a cluster": 1.46}], "agreement": {"margin": 0.03, "all methods but RPBE and ωB97M-V on a cluster": {"on_each_member's_sign": {"agree": 2, "disagree": 0}, "on_each_pair's_order": {"agree": 1, "disagree": 0}}, "all methods": {"on_each_member's_sign": {"agree": 2, "disagree": 0}, "on_each_pair's_order": {"agree": 1, "disagree": 0}}, "HSE06-D3(BJ) against r²SCAN+rVV10": {"on_each_member's_sign": {"agree": 2, "disagree": 0}, "on_each_pair's_order": {"agree": 1, "disagree": 0}, "mean_difference": 0.035, "mean_absolute_difference_as_percent_of_the_mean_size": 2.9, "mean_absolute_difference_in_changes_between_members_as_percent_of_their_mean_size": 14.3}, "rev-vdW-DF2 against r²SCAN+rVV10": {"on_each_member's_sign": {"agree": 2, "disagree": 0}, "on_each_pair's_order": {"agree": 1, "disagree": 0}, "mean_difference": -0.055, "mean_absolute_difference_as_percent_of_the_mean_size": 4.5, "mean_absolute_difference_in_changes_between_members_as_percent_of_their_mean_size": 2.9}, "RPBE against r²SCAN+rVV10": {"on_each_member's_sign": {"agree": 2, "disagree": 0}, "on_each_pair's_order": {"agree": 1, "disagree": 0}, "mean_difference": 0.23, "mean_absolute_difference_as_percent_of_the_mean_size": 18.9, "mean_absolute_difference_in_changes_between_members_as_percent_of_their_mean_size": 45.7}, "ωB97M-V on a cluster against r²SCAN+rVV10": {"on_each_member's_sign": {"agree": 2, "disagree": 0}, "on_each_pair's_order": {"agree": 1, "disagree": 0}, "mean_difference": 0.045, "mean_absolute_difference_as_percent_of_the_mean_size": 3.7, "mean_absolute_difference_in_changes_between_members_as_percent_of_their_mean_size": 14.3}}}, {"quantity": "the largest rise on the whole way from the reactants to the products, any desorption included, in eV", "methods_and_checks": ["Plane-wave PAW DFT on slabs in VASP 6.6.1, with no zero-point terms. A learned potential proposed the structures, r²SCAN+rVV10 converged them, and any other method is a single point on those. This sort of step missed our check against measurements. Against 4 measured apparent activation energies, of silanes with silica's OH and of water with Al–CH₃, with zero-point terms added, r²SCAN+rVV10 was off by 0.27 eV on average (31% of their mean size), and too low in 2. On the same structures the error was 0.26 eV (30%) in HSE06-D3(BJ), 0.28 eV (33%) in rev-vdW-DF2, 0.48 eV (56%) in RPBE. Of 5 differences over 0.3 eV between those cases, r²SCAN+rVV10 had the right sign in 3, and was off by 0.45 eV (55%) on average. One reference was measured in supercritical CO₂, and one is our slope through two measured rates. No barrier of a metal precursor, or on a nitride, was checked. As a rough test of energies, one molecule's ligand exchanges in r²SCAN+rVV10 released this share of a whole cycle's measured heat, which includes the film's condensation: 72% for Al₂O₃. These checks, and any counts of repeated searches, are from calculations in our DFT code, another code. On our DFT code's structures for 81 cases, VASP's barriers and energies differed from that code's by a mean 0.016 eV in r²SCAN+rVV10 (1.4% of their mean size), by 0.009 eV or less in HSE06-D3(BJ) and RPBE (under 1%), and by 0.031 eV in rev-vdW-DF2 (3%). In the 38 quickest of 64 cases that were repeated whole, r²SCAN+rVV10's values differed by a median 0.013 eV (1%). But three of those searches ended with another path or site, and had values up to fourfold, or 1.5 eV, apart. RPBE has no dispersion term, so can put a state that dispersion binds, as it does a large adsorbed molecule, far too high. The methods' agreement is therefore also counted without it. A value “on a cluster” is a hybrid's on the slab, corrected to the named method on a cluster that is cut from it, and so isn't independent of that hybrid's."], "members": [{"member": "acac", "note": "Its own record lists a doubt. Its step draws two distant sites together, and its energies may be far lower at a closer pair. Its first exchange was kept to paired silanols, and so may be at another site than that exchange's own record has. Its largest rise ends at a product far above its lowest. It lies at whichever site of one amorphous patch its own search chose, so a difference from another member can be that of their sites.", "r²SCAN+rVV10": 3.69, "HSE06-D3(BJ)": 3.57, "rev-vdW-DF2": 3.44, "RPBE": 2.25, "ωB97M-V on a cluster": 3.59}, {"member": "hfac", "note": "Its own record lists a doubt. Its step draws two distant sites together, and its energies may be far lower at a closer pair. Its first exchange was kept to paired silanols, and so may be at another site than that exchange's own record has. Its largest rise ends at a product far above its lowest. It lies at whichever site of one amorphous patch its own search chose, so a difference from another member can be that of their sites.", "r²SCAN+rVV10": 3.59, "HSE06-D3(BJ)": 3.34, "rev-vdW-DF2": 3.27, "RPBE": 2.09, "ωB97M-V on a cluster": 3.36}], "agreement": {"margin": 0.03, "all methods but RPBE and ωB97M-V on a cluster": {"on_each_member's_sign": {"agree": 2, "disagree": 0}, "on_each_pair's_order": {"agree": 1, "disagree": 0}}, "all methods": {"on_each_member's_sign": {"agree": 2, "disagree": 0}, "on_each_pair's_order": {"agree": 1, "disagree": 0}}, "HSE06-D3(BJ) against r²SCAN+rVV10": {"on_each_member's_sign": {"agree": 2, "disagree": 0}, "on_each_pair's_order": {"agree": 1, "disagree": 0}, "mean_difference": -0.185, "mean_absolute_difference_as_percent_of_the_mean_size": 5.1, "mean_absolute_difference_in_changes_between_members_as_percent_of_their_mean_size": 130.0}, "rev-vdW-DF2 against r²SCAN+rVV10": {"on_each_member's_sign": {"agree": 2, "disagree": 0}, "on_each_pair's_order": {"agree": 1, "disagree": 0}, "mean_difference": -0.285, "mean_absolute_difference_as_percent_of_the_mean_size": 7.8, "mean_absolute_difference_in_changes_between_members_as_percent_of_their_mean_size": 70.0}, "RPBE against r²SCAN+rVV10": {"on_each_member's_sign": {"agree": 2, "disagree": 0}, "on_each_pair's_order": {"agree": 1, "disagree": 0}, "mean_difference": -1.47, "mean_absolute_difference_as_percent_of_the_mean_size": 40.4, "mean_absolute_difference_in_changes_between_members_as_percent_of_their_mean_size": 60.0}, "ωB97M-V on a cluster against r²SCAN+rVV10": {"on_each_member's_sign": {"agree": 2, "disagree": 0}, "on_each_pair's_order": {"agree": 1, "disagree": 0}, "mean_difference": -0.165, "mean_absolute_difference_as_percent_of_the_mean_size": 4.5, "mean_absolute_difference_in_changes_between_members_as_percent_of_their_mean_size": 130.0}}}, {"quantity": "the reaction energy, in eV"}]}